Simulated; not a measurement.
{"formula": "NaCaAlF6", "space_group": "P321", "property": "electronic permittivity and Born charges", "method": {"name": "HSE06 perturbation theory, with the ions held, on the structure from r²SCAN", "program": "dft", "known_error": "In our tests of HSE06 on 19 crystals without moments, the electronic permittivity was typically 2% from the measured one, and at worst 35% too low."}, "notes": ["The indices and the reflectance, at normal incidence, hold well below the gap and above the vibrations, and the polarisability is by Clausius and Mossotti's relation. A single permittivity is a mean over directions, and the single index and the reflectance follow from the mean electronic permittivity. The principal indices are listed lowest first, and the birefringence is their spread.", "Tensors have x along a and y in the plane of a and b, and a Born tensor is that of the atom at its site's listed position, with a row for each direction of the field. An element's sites are numbered in the structure's order.", "The structure's stability wasn't tested in HSE06.", "The remaining notes are on the crystal's structure and ground state.", "The gap of a halide in r²SCAN is typically 25 to 35% too narrow, by our tests."], "values": {"electronic_permittivity": 1.87, "refractive_index": 1.37, "principal_refractive_indices": [1.366, 1.368, 1.368], "birefringence": 0.002, "reflectance_below_the_gap": 0.024, "electronic_polarisability_Å3_per_formula_unit": 6.22, "electronic_permittivity_tensor": [[1.87, 0, 0], [0, 1.87, 0], [0, 0, 1.87]], "born_charges_e": [{"site": "Na", "mean": 1.06, "tensor": [[1.07, 0, 0], [0, 1.07, -0.01], [0, -0.02, 1.03]]}, {"site": "Ca", "mean": 2.3, "tensor": [[2.29, 0, 0], [0, 2.29, -0.02], [0, -0.05, 2.32]]}, {"site": "Al1", "mean": 2.73, "tensor": [[2.85, 0, 0], [0, 2.85, 0], [0, 0, 2.49]]}, {"site": "Al2", "mean": 2.84, "tensor": [[2.8, 0.02, 0], [-0.02, 2.8, 0], [0, 0, 2.9]]}, {"site": "F1", "mean": -1.01, "tensor": [[-0.98, 0.17, 0.16], [0.19, -1.12, 0], [0.16, 0.02, -0.92]]}, {"site": "F2", "mean": -1.04, "tensor": [[-1.15, -0.09, 0.33], [-0.06, -0.89, 0.02], [0.32, 0.04, -1.07]]}, {"site": "F3", "mean": -1.04, "tensor": [[-1.15, 0.02, -0.33], [0.02, -0.89, -0.03], [-0.32, -0.02, -1.07]]}]}, "structure": {"cell": {"a": 8.913, "c": 5.055}, "sites": [["Na", "3e", 0.2877, 0, 0], ["Ca", "3f", 0.6284, 0, 0.5], ["Al", "1b", 0, 0, 0.5], ["Al", "2d", "1/3", "2/3", -0.0004], ["F", "6g", 0.0852, 0.8913, 0.2992], ["F", "6g", 0.1428, 0.5542, 0.2076], ["F", "6g", 0.2248, 0.7492, 0.7919]], "relaxed_in": "r²SCAN", "starting_structure": "a measured one from the Crystallography Open Database"}, "ground_state": {"method": "r²SCAN", "program": "dft", "energy_above_hull_meV_per_atom": 0, "magnetic_order": "none"}, "run_times": {"this_property": ["HSE06 single point (27 atoms, 9 k-points): 17 s on 16 vCPUs (AMD EPYC).", "HSE06 DFPT permittivity and Born charges with their ground state (27 atoms, 9 k-points, further k-points of its own for the field's response): 83 s on 16 vCPUs (Intel Xeon).", "Together these used 27 vCPU-minutes."]}}